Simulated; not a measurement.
{"formula": "Sn2TeBr2", "space_group": "R-3m", "property": "effective masses", "method": {"name": "r²SCAN+rVV10 without spin–orbit coupling or phonons, as the bare bands' conductivity masses, averaged over each edge's carriers at 300 K", "program": "The DFT code and BoltzTraP2 26.3.1", "known_error": "In our tests against HSE06 with spin–orbit coupling, r²SCAN's mean masses were 8% off for the electrons of 12 semiconductors and 13% off for the holes of nine, which were mostly too light."}, "notes": ["A carrier's mass is the harmonic mean over directions.", "The distance to the next band is the least at one k-point, among the states within 0.1 eV of the edge.", "Spin–orbit coupling on its heavy atoms can change the masses markedly.", "The remaining notes are on the crystal's structure and ground state.", "The gap in r²SCAN+rVV10 is typically 20 to 30% too narrow, by our tests.", "With spin–orbit coupling a gap in r²SCAN+rVV10 is usually too narrow, so it needn't be nearer the real one than the gap without."], "values": {"electron_mass_mₑ": 0.27, "electron_masses_by_direction_mₑ": {"in the ab plane": 0.19, "along c": 1.8}, "electron_density_of_states_mass_mₑ": 0.36, "effective_density_of_conduction_states_at_300_K_per_cm3": 5.5e+18, "conduction_bottom_at": "Γ", "distance_to_the_next_conduction_band_eV": 0.58, "hole_mass_mₑ": 0.59, "hole_masses_by_direction_mₑ": {"in the ab plane": 0.52, "along c": 0.76}, "hole_density_of_states_mass_mₑ": 0.56, "effective_density_of_valence_states_at_300_K_per_cm3": 1.1e+19, "valence_top_at": "Γ", "distance_to_the_next_valence_band_eV": 1.05}, "structure": {"cell": {"a": 4.389, "c": 29.721}, "sites": [["Sn", "6c", 0, 0, 0.3972], ["Te", "3a", 0, 0, 0], ["Br", "6c", 0, 0, 0.2155]], "relaxed_in": "r²SCAN+rVV10", "starting_structure": "a calculated one from the Alexandria database"}, "ground_state": {"method": "r²SCAN+rVV10", "program": "dft", "energy_above_hull_meV_per_atom": 53, "magnetic_order": "none"}, "run_times": {"this_property": ["r²SCAN+rVV10 single point with band energies, 3 runs (5 atoms, 64 k-points): from 12 s (bands at 48 k-points) to 19 s (bands at 137 k-points) on 4 vCPUs (Intel Xeon), summing to 49 s.", "r²SCAN+rVV10 single point with band energies, 3 runs (5 atoms, 64 k-points): from 7 s to 10 s (both of those: bands at 320 k-points) on 16 vCPUs (Intel Xeon), summing to 25 s.", "BoltzTraP2, band interpolation and Boltzmann transport (5 atoms, 2 bands, 562 irreducible k-points): 22 s on 4 vCPUs (AMD EPYC).", "Together these used 11 vCPU-minutes."]}}